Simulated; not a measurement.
{"formula": "K4ZnAs2", "space_group": "R-3m", "property": "point defect", "of": {"defect": "O on As's site"}, "method": {"name": "HSE06 supercell at one k-point, with the atoms held where r²SCAN+rVV10 left them after a search in PBEsol, and corrected for its size", "program": "VASP 6.6.1, with our DFT code for the band gap and the permittivities, and pydefect 0.10.1 for the correction"}, "notes": ["Charges from +1 to −1 were calculated, in a supercell of 56 atoms whose images lie 11.4 Å apart. There, at one mean-value k-point, away from Γ, VASP relaxed ten defect structures with PBEsol, and then, with r²SCAN+rVV10, the best at each charge that the defect held. A relaxation stops, often at its first step in the second functional, once it is predicted to gain under 4 meV more in the first or 8 meV in the second, and that gain is counted. One that runs out of steps may have up to 50 meV left. The size correction (after Kumagai and Oba) uses a static permittivity of 6.4 to 10.3 by axis.", "Only the nearest neighbours are listed, so longer bonds may be left out.", "The remaining notes are on the crystal's structure and ground state.", "The gap in r²SCAN+rVV10 is typically 20 to 30% too narrow, by our tests."], "caution": "Some of these results are doubtful; see the notes after them.", "values": {"host_band_gap_eV": 1.43, "stable_charges": [1, 0], "further_charges_may_be_stable": true, "transition_levels": [{"charges": "+1/0", "above_valence_band_eV": null, "below_conduction_band_eV": null}]}, "structure": {"cell": {"a": 5.69, "c": 26.706}, "sites": [["K", "6c", 0, 0, 0.2085], ["K", "6c", 0, 0, 0.3829], ["Zn", "3a", 0, 0, 0], ["As", "6c", 0, 0, 0.0854]], "relaxed_in": "r²SCAN+rVV10", "starting_structure": "a measured one from the Crystallography Open Database"}, "ground_state": {"method": "r²SCAN+rVV10", "program": "our DFT code", "energy_above_hull_meV_per_atom": 0, "magnetic_order": "none"}, "notes_on_the_results": {"notes": ["VASP then ran HSE06 on three of the defect's structures and on the perfect cell, with the atoms held. Those are the states that were stable in r²SCAN or might become so, and the hybrid hasn't tested any other charge. The valence-band top is the perfect cell's highest level, moved by r²SCAN's step from its k-point to the true top, and the gap of 1.4 eV is HSE06's by our DFT code.", "As the Fermi level rises through the gap, the defect's charge goes from +1 to 0. (+1/0) isn't settled: at a charge of 0, the search for a trapped electron found only one that has at most a quarter of its orbital on any one atom, and whose depth this method can't give. Such a carrier can still be a small polaron that one atom shares with its neighbours. By r²SCAN or r²SCAN+rVV10, with the self-interaction taken out, most that we examined had over two thirds of their orbital on seven atoms. It isn't known whether the defect can turn negative.", "Counting from the valence-band top, the study from r²SCAN+rVV10's energies, in the same gap, has (+1/0) not settled.", "At a charge of +1, it has 1 Zn at 1.79 Å, where As had 1 Zn at 2.28 Å, and lies 0.9 Å off the site, and one As atom has moved 1.2 Å towards the defect's site.", "These further numbers aren't settled. By HSE06's own states, at +1, 0 and −1, (+1/0) lies 0.07 eV inside the conduction band."], "on_the_method": {"known_error": "Twenty donors' levels were 0.13 eV from measured ones on average, but the eight deeper than 0.1 eV were 0.3 off and the worst 1.2."}}, "run_times": {"this_property": ["Our DFT code, r²SCAN single point, 2 runs (7 atoms): 5 s (32 k-points) and 8 s (196 k-points) on 4 vCPUs (AMD EPYC).", "Our DFT code, r²SCAN single point with band energies, 3 runs (7 atoms, 32 k-points): from 6 s (bands at 12 k-points) to 10 s (bands at 47 k-points) on 4 vCPUs (AMD EPYC), summing to 23 s.", "Our DFT code, HSE06 single point (7 atoms, 64 k-points): 46 s on 16 vCPUs (AMD EPYC).", "Our DFT code, r²SCAN single point with band energies (7 atoms, 108 k-points, bands at 4 k-points): 6 s on 4 vCPUs (AMD EPYC).", "Our DFT code, r²SCAN DFPT Γ-point phonons, permittivity and Born charges with their ground state (7 atoms, 108 k-points, further k-points of its own for the field's response): 30 s on 16 vCPUs (AMD EPYC).", "pydefect, finite-size charge corrections, 17 runs: 2 to 4 s each on 4 vCPUs, summing to 50 s.", "Its runs, timed or not, include those on the perfect crystal, and the semilocal search for the defect's structures."]}}